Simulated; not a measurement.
{"molecule": "CoBr(CO)", "what": "How bromo(carbonyl)cobalt ionises, takes up an electron and breaks into ions, in the gas", "formula": "CBrCoO", "ligands": {"CO": "carbonyl"}, "about": "Each species is calculated as one molecule in vacuum, in its lowest form found. Molecules are chosen to fill series, and some have never been made.", "series": ["The ions of MBr(CO), in the gas", "The ions of Co(CO)X, in the gas", "The ions of CoBr(CO)ₙ, in the gas", "Ions by the loss of Br from MBr(CO), in the gas", "Ions by the loss of X from Co(CO)X, in the gas", "Ions by the loss of Br from CoBr(CO)ₙ, in the gas", "Ions by the loss of CO from MBr(CO), in the gas", "Ions by the loss of CO from Co(CO)X, in the gas", "Ions by the loss of CO from CoBr(CO)ₙ, in the gas"], "method": {"program": "PySCF 2.15.1, with density fitting. Our own code converges most of its orbitals, by direct minimisation, moves the atoms, and does some of its sums in a faster order.", "structures": "Relaxed in ωB97X-D3(BJ) and def2-TZVP (def2-SVP on C and H past 12 atoms), with core potentials beyond Kr, and with diffuse s and p functions for an anion. Differences of its forces gave the harmonic vibrations. Hirshfeld's charges and spins rest on spherical, spin-restricted Hartree–Fock atoms in their ground configurations, with fractional fillings.", "search": "A neutral's shapes, conformers and spins were searched with the learned potential OrbMol-v2, and then with DFT. Each ion was relaxed in its likely spins, first in def2-SVP, from the neutral's structure, from forms that the potential proposed and, with up to 8 atoms, from stretched and bent ones. It's the lowest form that any start reached, even if its bonds changed. Other isomers weren't searched for, and may lie lower.", "energies": "Differences of single points on those structures, with all electrons and scalar relativity (X2C), in x2c-TZVPPall with diffuse s, p and d functions (on H, x2c-TZVPall with a diffuse s). Each electronic state is the lowest found in ωB97X-D3(BJ), and the other methods start from it. Open shells are unrestricted, and so is a singlet where that was found to lower it. The main method is ωB97M-V, whose VV10 term is added after convergence, and B2GP-PLYP is a double hybrid. Each species has the spin that is lowest in ωB97M-V, unless all three other functionals put another lower. PBE0, and r²SCAN more so, tend to spread a hole or an extra electron too widely, which makes such ions too stable. An anion counts only if it holds its electron, in ωB97M-V and at its own structure, since the energy of one that doesn't depends on the basis.", "CCSD(T)": "On BHandHLYP's determinant of the same state, in x2c-QZVPPall with diffuse s to f functions (on H, x2c-TZVPPall with diffuse s and p). The empty orbitals are cut to the natural ones with fillings over about 10⁻⁴, and MP2 adds the rest. The valence is correlated, with the outer core of groups 1 to 12 and the filled d shell of groups 13 and 14. It isn't extrapolated to a complete basis.", "shared_terms": "Every method's value includes the same spin–orbit shift, from two-component X2C with Boettger's screening, in a split-valence basis, with 30% exact and 70% non-collinear Slater exchange, whose spin part is scaled where a transition metal's spin would otherwise change. In tests that scaling itself lowered a state by up to 0.14 eV (2% of an ionisation energy), and which states had it isn't recorded. The shift can also miss much of a degenerate level's lowering, which matters most in small radicals of heavy metals. Adiabatic values and thresholds are for 0 K, with the same unscaled zero-point energies. Vertical ones have none. An affinity is positive where the anion lies below the neutral.", "neutrals_whose_search_was_refined_in_PBE0-D3(BJ)_in_dft": ["CoBr", "CO"]}, "checks_against_measurements": ["On 24 measured vertical ionisation energies of transition metals' compounds (d⁰ and d¹⁰ halides and oxides, metallocenes and two carbonyls), ωB97M-V is off by a mean of 0.22 eV (2.3%), which passes the limit of 5% that was set beforehand, as do its trends. It had no case like this one, so this counts as unchecked.", "On 23 measured adiabatic ionisation energies of transition metals' compounds (small oxides, carbonyls, Cp compounds and three monofluorides), ωB97M-V is off by a mean of 0.22 eV (2.9%), which passes the limit of 5% that was set beforehand, as do its trends. It had no case like this one, so this counts as unchecked.", "On 36 measured adiabatic electron affinities of transition metals' compounds (mostly oxides and carbonyls, with only two halides), ωB97M-V is off by a mean of 0.20 eV (9.8%), which passes the limit of 12% that was set beforehand, as do its trends. It had no case like this one, so this counts as unchecked.", "On 14 measured vertical detachment energies (two thirds of them of metal halides' closed-shell anions), ωB97M-V is off by a mean of 0.13 eV (2.7%), but that is too few to judge. It gave no value for 1 more. Its mean signed error is -2.0%, and its largest is 0.22 eV. Its differences between related molecules are 17% off, and 5 of the 5 that are clearly not zero have the right sign. The other methods' mean errors are PBE0-D3(BJ) 11.1% on 14, r²SCAN-D4 15.0% on 14, B2GP-PLYP-D3(BJ) 5.4% on 14, CCSD(T) 1.2% on 14.", "On 16 measured thresholds of dissociative ionisation (of halomethanes, three hydrides and three carbonyls), ωB97M-V is off by a mean of 0.25 eV (2.1%), which passes the limit of 3% that was set beforehand, as do its trends. It had no case like this one, so this counts as unchecked.", "Vertical affinities and the other thresholds have no check of their own."], "check_of_the_search": "120 of these molecules, of up to 25 atoms, were drawn at random and calculated again from other starts, with twice the search. Of 63 main-group ones, 59 kept their ionisation energies and adiabatic affinity within 0.05 eV (about 0.5% of an ionisation energy), and in 1 a value changed by over 0.2 eV or only one search found the ion. Of 57 with a transition metal, 54 kept their ionisation energies and adiabatic affinity within 0.05 eV (about 0.5% of an ionisation energy), and in none a value changed by over 0.2 eV or only one search found the ion.", "check_in_a_second_code": "Psi4 1.11 repeated ωB97M-V's single points for 56 small molecules drawn at random, from its own first guess and with no search for the electronic state. Of 99 adiabatic ionisation energies and affinities, 88 agree within 0.02 eV (about 0.2% of an ionisation energy, or 1% of an affinity), and 9 differ by over 0.1 eV. In 8 of those Psi4's total energies are the higher, as they would be if it stopped in a higher state. The median difference is 0.3 meV. ", "doubts": ["Some of these results are doubtful; see the notes after them."], "ionisation": {"vertical_ionisation_energy": {"eV": {"ωB97M-V": 9.04, "PBE0-D3(BJ)": 8.98, "r²SCAN-D4": 9.06, "B2GP-PLYP-D3(BJ)": 9.61, "CCSD(T)": 9.12}, "agreement": "They agree on its sign, and span 0.63 eV (7% of ωB97M-V's).", "of_which_eV": {"spin–orbit": -0.08}}, "adiabatic_ionisation_energy": {"eV": {"ωB97M-V": 8.68, "PBE0-D3(BJ)": 8.74, "r²SCAN-D4": 9.02, "B2GP-PLYP-D3(BJ)": 9.2, "CCSD(T)": 8.79}, "agreement": "They agree on its sign, and span 0.52 eV (6% of ωB97M-V's).", "of_which_eV": {"zero-point": -0.01, "spin–orbit": -0.03}}, "the_ion's_relaxation_from_the_neutral's_structure_in_ωB97M-V_eV": -0.39, "the_orbital_that_is_emptied_in_ωB97M-V": {"percent_on": {"Co 3d": 47, "Br 4p": 41, "C 2p": 5, "O 2p": 4}, "rms_radius_Å": 1.8, "without_that_electron_it_is_a": "quartet"}}, "attachment": {"vertical_electron_affinity": {"eV": {"ωB97M-V": 1.4, "PBE0-D3(BJ)": 1.41, "r²SCAN-D4": 1.71, "B2GP-PLYP-D3(BJ)": 0.81, "CCSD(T)": 1.7}, "agreement": "They agree on its sign, and span 0.90 eV (64% of ωB97M-V's).", "of_which_eV": {"spin–orbit": 0.0}}, "adiabatic_electron_affinity": {"eV": {"ωB97M-V": 1.67, "PBE0-D3(BJ)": 1.69, "r²SCAN-D4": 2.03, "B2GP-PLYP-D3(BJ)": 1.29, "CCSD(T)": 2.04}, "agreement": "They agree on its sign, and span 0.75 eV (45% of ωB97M-V's).", "of_which_eV": {"zero-point": -0.01, "spin–orbit": 0.0}}, "anion's_vertical_detachment_energy": {"eV": {"ωB97M-V": 1.93, "PBE0-D3(BJ)": 1.89, "r²SCAN-D4": 2.13, "B2GP-PLYP-D3(BJ)": 1.44, "CCSD(T)": 2.17}, "agreement": "They agree on its sign, and span 0.73 eV (38% of ωB97M-V's).", "of_which_eV": {"spin–orbit": 0.0}}, "the_ion's_relaxation_from_the_neutral's_structure_in_ωB97M-V_eV": -0.27, "the_extra_electron's_orbital_in_the_relaxed_anion_in_ωB97M-V": {"percent_on": {"Co 3d": 64, "Co 4s": 33}, "rms_radius_Å": 1.3, "without_that_electron_it_is_a": "triplet"}}, "breaking": {"a_threshold_is": "The least energy that an electron has to bring, for two parts at rest in their lowest forms. An ion can appear later than that, since no barrier or rate of breaking is calculated, and attachment happens only at the molecule's resonances, which aren't calculated either. A negative threshold means that the step gives out energy. To break a bond into neutrals or an ion pair, an electron usually has to excite the molecule first, which can take several eV more than the energy given. Only the breaks that are listed were calculated, and another, such as one within a ligand or the loss of H2 or HX, may need less.", "breaks": [{"parts": [{"species": "Co(CO)", "name": "carbonylcobalt", "spins": {"Co(CO)": "doublet", "Co(CO)⁺": "triplet", "Co(CO)⁻": "triplet"}, "in_ωB97M-V_eV": {"adiabatic ionisation energy": 6.61, "adiabatic electron affinity": 0.61}}, {"species": "Br", "name": "bromine atom", "spins": {"Br": "doublet", "Br⁺": "triplet", "Br⁻": "singlet"}, "in_ωB97M-V_eV": {"adiabatic ionisation energy": 11.71, "adiabatic electron affinity": 3.23}}], "thresholds": [{"bond dissociation energy at 0 K": "CoBr(CO) → Co(CO) + Br", "eV": {"ωB97M-V": 4.1, "PBE0-D3(BJ)": 4.2, "r²SCAN-D4": 4.13, "B2GP-PLYP-D3(BJ)": 4.35, "CCSD(T)": 4.07}, "agreement": "They agree on its sign, and span 0.28 eV (7% of ωB97M-V's).", "of_which_eV": {"zero-point": -0.03, "spin–orbit": -0.15}}, {"dissociative ionisation": "e⁻ + CoBr(CO) → Co(CO)⁺ + Br + 2 e⁻", "eV": {"ωB97M-V": 10.71, "PBE0-D3(BJ)": 10.99, "r²SCAN-D4": 11.41, "B2GP-PLYP-D3(BJ)": 11.0, "CCSD(T)": 11.02}, "agreement": "They agree on its sign, and span 0.70 eV (7% of ωB97M-V's).", "of_which_eV": {"zero-point": -0.03, "spin–orbit": -0.15}, "dissociation_energy_of_CoBr(CO)⁺_into_these_in_ωB97M-V_eV": 2.03}, {"dissociative ionisation": "e⁻ + CoBr(CO) → Co(CO) + Br⁺ + 2 e⁻", "eV": {"ωB97M-V": 15.8, "PBE0-D3(BJ)": 15.95, "r²SCAN-D4": 15.95, "B2GP-PLYP-D3(BJ)": 16.02, "CCSD(T)": 15.75}, "agreement": "They agree on its sign, and span 0.27 eV (2% of ωB97M-V's).", "of_which_eV": {"zero-point": -0.03, "spin–orbit": -0.2}, "dissociation_energy_of_CoBr(CO)⁺_into_these_in_ωB97M-V_eV": 7.12}, {"dissociative attachment": "e⁻ + CoBr(CO) → Co(CO)⁻ + Br", "eV": {"ωB97M-V": 3.48, "PBE0-D3(BJ)": 3.39, "r²SCAN-D4": 3.13, "B2GP-PLYP-D3(BJ)": 3.55, "CCSD(T)": 3.11}, "agreement": "They agree on its sign, and span 0.44 eV (13% of ωB97M-V's).", "of_which_eV": {"zero-point": -0.05, "spin–orbit": -0.15}, "dissociation_energy_of_CoBr(CO)⁻_into_these_in_ωB97M-V_eV": 5.15}, {"dissociative attachment": "e⁻ + CoBr(CO) → Co(CO) + Br⁻", "eV": {"ωB97M-V": 0.86, "PBE0-D3(BJ)": 0.94, "r²SCAN-D4": 0.81, "B2GP-PLYP-D3(BJ)": 1.12, "CCSD(T)": 0.81}, "agreement": "They agree on its sign, and span 0.31 eV (36% of ωB97M-V's).", "of_which_eV": {"zero-point": -0.03, "spin–orbit": 0.0}, "dissociation_energy_of_CoBr(CO)⁻_into_these_in_ωB97M-V_eV": 2.53}, {"ion pair": "e⁻ + CoBr(CO) → Co(CO)⁺ + Br⁻ + e⁻", "eV": {"ωB97M-V": 7.48, "PBE0-D3(BJ)": 7.73, "r²SCAN-D4": 8.08, "B2GP-PLYP-D3(BJ)": 7.77, "CCSD(T)": 7.75}, "agreement": "They agree on its sign, and span 0.60 eV (8% of ωB97M-V's).", "of_which_eV": {"zero-point": -0.03, "spin–orbit": 0.0}}]}, {"parts": [{"species": "CoBr", "name": "cobalt monobromide", "spins": {"CoBr": "triplet", "CoBr⁺": "quartet", "CoBr⁻": "quartet"}, "in_ωB97M-V_eV": {"adiabatic ionisation energy": 8.64, "adiabatic electron affinity": 1.37}}, {"species": "CO", "name": "carbon monoxide", "spins": {"CO": "singlet", "CO⁺": "doublet"}, "in_ωB97M-V_eV": {"adiabatic ionisation energy": 14.21}, "notes": ["No form of CO⁻ was found that holds its electron and lies less than 1 eV above CO, in ωB97X-D3(BJ) and without zero-point energy."]}], "thresholds": [{"bond dissociation energy at 0 K": "CoBr(CO) → CoBr + CO", "eV": {"ωB97M-V": 1.52, "PBE0-D3(BJ)": 1.9, "r²SCAN-D4": 2.27, "B2GP-PLYP-D3(BJ)": 2.68, "CCSD(T)": 1.89}, "agreement": "They agree on its sign, and span 1.16 eV (76% of ωB97M-V's).", "of_which_eV": {"zero-point": -0.08, "spin–orbit": -0.09}}, {"dissociative ionisation": "e⁻ + CoBr(CO) → CoBr⁺ + CO + 2 e⁻", "eV": {"ωB97M-V": 10.17, "PBE0-D3(BJ)": 10.36, "r²SCAN-D4": 10.75, "B2GP-PLYP-D3(BJ)": 10.77, "CCSD(T)": 10.43}, "agreement": "They agree on its sign, and span 0.60 eV (6% of ωB97M-V's).", "of_which_eV": {"zero-point": -0.07, "spin–orbit": -0.01}, "dissociation_energy_of_CoBr(CO)⁺_into_these_in_ωB97M-V_eV": 1.49}, {"dissociative ionisation": "e⁻ + CoBr(CO) → CoBr + CO⁺ + 2 e⁻", "eV": {"ωB97M-V": 15.74, "PBE0-D3(BJ)": 15.87, "r²SCAN-D4": 16.1, "B2GP-PLYP-D3(BJ)": 16.7, "CCSD(T)": 15.89}, "agreement": "They agree on its sign, and span 0.96 eV (6% of ωB97M-V's).", "of_which_eV": {"zero-point": -0.07, "spin–orbit": -0.09}, "dissociation_energy_of_CoBr(CO)⁺_into_these_in_ωB97M-V_eV": 7.06}, {"dissociative attachment": "e⁻ + CoBr(CO) → CoBr⁻ + CO", "eV": {"ωB97M-V": 0.15, "PBE0-D3(BJ)": 0.42, "r²SCAN-D4": 0.67, "B2GP-PLYP-D3(BJ)": 0.91, "CCSD(T)": 0.38}, "agreement": "They agree on its sign, and span 0.76 eV (507% of ωB97M-V's).", "of_which_eV": {"zero-point": -0.08, "spin–orbit": 0.0}, "dissociation_energy_of_CoBr(CO)⁻_into_these_in_ωB97M-V_eV": 1.82}, {"ion pair": "e⁻ + CoBr(CO) → CoBr⁻ + CO⁺ + e⁻", "eV": {"ωB97M-V": 14.37, "PBE0-D3(BJ)": 14.4, "r²SCAN-D4": 14.51, "B2GP-PLYP-D3(BJ)": 14.93, "CCSD(T)": 14.38}, "agreement": "They agree on its sign, and span 0.56 eV (4% of ωB97M-V's).", "of_which_eV": {"zero-point": -0.08, "spin–orbit": 0.0}}]}], "notes": ["In ωB97M-V the lowest dissociative ionisation here is e⁻ + CoBr(CO) → CoBr⁺ + CO + 2 e⁻, at 10.17 eV. It's the lowest in the other methods too.", "In ωB97M-V the lowest dissociative attachment here is e⁻ + CoBr(CO) → CoBr⁻ + CO, at 0.15 eV. It's the lowest in the other methods too."]}, "structures": [{"species": "CoBr(CO)", "spin": "triplet", "⟨S²⟩_in_ωB97M-V": 2.04, "spins_relaxed": ["singlet", "triplet"], "starts_relaxed": {"by the learned potential": 38, "by DFT": 11}, "in_ωB97X-D3(BJ)": {"parts": [{"part": "Co", "count": 1, "Hirshfeld_charge_e": 0.28, "Hirshfeld_spin": 2.06}, {"part": "Br", "count": 1, "distances_Å": {"Co–Br": 2.278}, "Hirshfeld_charge_e": -0.33, "Hirshfeld_spin": 0.01}, {"part": "CO", "count": 1, "distances_Å": {"Co–C": 1.826}, "Hirshfeld_charge_e": 0.04, "Hirshfeld_spin": -0.07}], "angles_degrees": {"Br–Co–C": [180]}, "zero_point_energy_eV": 0.235, "harmonic_wavenumbers_cm⁻¹": "52 54 269 363 364 494 2200", "atoms_Å": "Co 0.000 0.000 0.000; Br 1.473 -1.563 0.760; C -1.180 1.248 -0.620; O -1.910 2.022 -1.006"}}, {"species": "CoBr(CO)⁺", "spin": "quartet", "⟨S²⟩_in_ωB97M-V": 3.76, "spins_relaxed": ["doublet", "quartet"], "starts_relaxed": {"by the learned potential": 22, "by DFT": 10}, "in_ωB97X-D3(BJ)": {"parts": [{"part": "Co", "count": 1, "Hirshfeld_charge_e": 0.65, "Hirshfeld_spin": 2.64}, {"part": "Br", "count": 1, "distances_Å": {"Co–Br": 2.188}, "Hirshfeld_charge_e": 0.04, "Hirshfeld_spin": 0.34}, {"part": "CO", "count": 1, "distances_Å": {"Co–C": 2.079}, "Hirshfeld_charge_e": 0.32, "Hirshfeld_spin": 0.03}], "angles_degrees": {"Br–Co–C": [179]}, "zero_point_energy_eV": 0.228, "harmonic_wavenumbers_cm⁻¹": "19 58 248 281 304 400 2363", "atoms_Å": "Co 0.000 0.000 0.000; Br 1.417 -1.491 0.746; C -1.343 1.402 -0.744; O -2.062 2.150 -1.144"}}, {"species": "CoBr(CO)⁻", "spin": "doublet", "⟨S²⟩_in_ωB97M-V": 0.94, "spins_relaxed": ["doublet", "quartet"], "starts_relaxed": {"by the learned potential": 28, "by DFT": 8}, "in_ωB97X-D3(BJ)": {"parts": [{"part": "Co", "count": 1, "Hirshfeld_charge_e": -0.18, "Hirshfeld_spin": 1.31}, {"part": "Br", "count": 1, "distances_Å": {"Co–Br": 2.319}, "Hirshfeld_charge_e": -0.46, "Hirshfeld_spin": 0.02}, {"part": "CO", "count": 1, "distances_Å": {"Co–C": 1.685}, "Hirshfeld_charge_e": -0.36, "Hirshfeld_spin": -0.33}], "angles_degrees": {"Br–Co–C": [180]}, "zero_point_energy_eV": 0.241, "harmonic_wavenumbers_cm⁻¹": "78 79 234 465 466 600 1961", "atoms_Å": "Co 0.000 0.000 0.000; Br 1.482 -1.591 0.805; C -1.079 1.154 -0.586; O -1.832 1.955 -0.992"}}], "notes_on_the_results": {"doubts": ["ωB97M-V is 0.37 eV from CCSD(T) for e⁻ + CoBr(CO) → Co(CO)⁻ + Br (and over 0.35 eV for the adiabatic electron affinity and 1 more threshold), so the main value is unsure.", "The double hybrid lies 0.60 eV outside the other functionals' range for e⁻ + CoBr(CO) → CoBr + CO⁺ + 2 e⁻. Either side may be wrong, as where one determinant describes a species badly.", "In ωB97M-V, CoBr(CO)⁻ is a mixture of spins (⟨S²⟩ is 0.94, against 0.75 for a pure doublet), and no energy is corrected for that.", "In ωB97M-V, Co(CO) is a mixture of spins (⟨S²⟩ is 0.99, against 0.75 for a pure doublet), and no energy is corrected for that.", "In ωB97M-V, Co(CO)⁻ is a mixture of spins (⟨S²⟩ is 2.25, against 2.00 for a pure triplet), and no energy is corrected for that.", "In the reference determinant of B2GP-PLYP-D3(BJ), CoBr is a mixture of spins (⟨S²⟩ is 2.90, against 2.00 for a pure triplet), which makes B2GP-PLYP-D3(BJ) less sure.", "In B2GP-PLYP-D3(BJ), CoBr slid away from the electronic state that it started in.", "In r²SCAN-D4, CoBr⁺ slid away from the electronic state that it started in.", "The methods disagree on the spin of CoBr⁻: the doublet is lower in B2GP-PLYP-D3(BJ), by up to 0.02 eV. The relaxed CoBr⁻ is taken as the quartet in every method.", "In ωB97M-V, CoBr(CO)⁻ at the neutral's structure is a mixture of spins (⟨S²⟩ is 1.01, against 0.75 for a pure doublet), and no energy is corrected for that."]}, "run_times": ["search over shapes, conformers and spins, with the learned potential OrbMol-v2, 2 runs (3 to 4 atoms): 10 to 21 s each on 4 vCPUs (AMD EPYC).", "ωB97X-D3(BJ) relaxations of a neutral species, with its vibrations, and its single points in four functionals and with spin–orbit coupling, and its ions at that structure, its Hartree–Fock orbitals and its dipole in small fields, in PySCF, 5 runs (1 to 4 atoms): 18 to 1,522 s each on 4 vCPUs (AMD EPYC).", "CCSD(T) in a quadruple-zeta basis, in PySCF, 6 runs (4 atoms): 257 to 512 s each on 16 vCPUs (AMD EPYC, Intel Xeon).", "search over the ions' shapes, conformers and spins, with the learned potential OrbMol-v2, 2 runs (3 to 4 atoms): 14 s each on 4 vCPUs (AMD EPYC).", "ωB97X-D3(BJ) relaxations of a cation, with its vibrations, and its single points in four functionals and with spin–orbit coupling, in PySCF, 5 runs (1 to 4 atoms): 17 to 1,367 s each on 4 vCPUs (AMD EPYC, Intel Xeon).", "ωB97X-D3(BJ) relaxations of an anion, with its vibrations, and its single points in four functionals and with spin–orbit coupling, in PySCF, 4 runs (1 to 4 atoms): 22 to 821 s each on 4 vCPUs (AMD EPYC).", "CCSD(T) in a quadruple-zeta basis, in PySCF, 9 runs (2 to 3 atoms): 70 to 234 s each on 8 vCPUs (AMD EPYC, Intel Xeon).", "CCSD(T) in a quadruple-zeta basis, in PySCF, 5 runs (1 to 2 atoms): 7 to 16 s each on 4 vCPUs (AMD EPYC).", "ωB97X-D3(BJ) relaxations of an anion, in PySCF (2 atoms): 14 s on 4 vCPUs (AMD EPYC)."]}